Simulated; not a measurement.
{"subject": "A step of wet etching: the In–As bond of In(OH)₂(H₂O)–AsH₂, attacked in water by H₂O₂ with H₃O⁺, as an oxidant, with 3 further water molecules", "context": "The cluster is a free molecule that stands for one site of InAs, with no lattice to hold it. A metal starts with at most four neighbours here, fewer than it has in many solids, and so may react far more easily than its film. Its levels include its uptake of water, which is taken to be fast, so they aren't like for like with a nonmetal's. It can take up only the case's own few waters, which it shares with any second metal, so it may still have too few. The etchant is met in acid peroxide baths. Clusters and etchants are crossed systematically, so this needn't be a workable etch, and one step's rate isn't a film's etch rate.", "cluster_smiles": "[OH][In:1]([OH])(<-[OH2])[AsH2:2]", "etchant_smiles": "[OH:3][OH:4].[OH3+]", "numbered_atoms": "1 is the centre, 2 leaves it, and 3 or an atom like it attacks, and parts from 4. Protons on N, O, S and halogens are free to move, so the names are of the starting forms.", "total_charge": 1, "method": {"search": "A learned potential (OrbMol-v2), with a correction for the solvent that we fitted to DFT, searched at random for the complexes, intermediates and saddles, with protons passing directly or by way of the other molecules. It kept only paths on which the named etchant breaks the named bond, though a water may bind the centre too, and which leave the cluster's other bonds whole. So an attack by another of the molecules, on another bond or on a capping group may be faster. Most of that search ran on a quicker network that we taught to copy the potential, which then refined the lowest. A second search tried more of the waters on each metal, and other ways of sharing them and their protons, at the minima and saddles of the likelier paths, and a third did so again at those that then seemed to decide the barrier. DFT converged those that seemed clearly lower, and ωB97M-V chose among them. B3LYP-D4 binds each of a metal's ligands about 10 kJ/mol more weakly than ωB97M-V. That, and its liking for H₃O⁺, were then allowed for in choosing those forms, the paths and the side wells. A further search sought only a 1,2-shift, in which the oxidant's O binds one end of the bond, and the other end moves on to it as the oxidant splits. All structures are closed shells, so no path by way of radicals, or of the solid's own electrons and holes, was searched.", "structures_and_vibrations": "B3LYP-D4 in PySCF, in a C-PCM continuum of water with SMD's radii (but at least 2 Å for metals), then converged the lowest candidates, followed each saddle downhill to both its ends by relaxations in short steps, and gave the vibrations, by differences of its forces. Its basis is def2-SVP on H to F, and def2-TZVP on heavier atoms without the main groups' f functions, with diffuse functions on N, chalcogens and halogens. Every structure, vibration and energy here is from DFT or beyond. ", "energies": "Final energies are single points by PySCF, in the def2-TZVPD basis with density fitting, in SMD's continuum of water at 25 °C, with SMD18's radii for Br and I and at least 2 Å for each metal. Elements past Kr have def2's scalar-relativistic core potentials, and there is no other relativity, no spin–orbit coupling and no counterpoise correction. The second continuum is C-PCM, with 1.2 times the van der Waals radii (1.32 Å for H, and at least 2.4 Å for metals) and no surface tensions. The values in a vacuum are on the same structures. There most ions with two or more negative charges don't bind their last electrons, which only the basis holds in. CCSD(T) is a composite estimate of its basis limit in a vacuum, with ωB97M-V's solvation energy added: Hartree–Fock in quadruple zeta, MP2's correlation extrapolated from triple and quadruple zeta (both by PySCF), and Psi4's DLPNO-CCSD(T) less its local MP2 in triple zeta, with its normal cut-offs, but for a tight one on pairs and looser ones on triples. The bases are jun-cc-pV(n+d)Z for H, B to F and Al to Cl, cc-pwCVnZ for the d block, and aug-cc-pwCVnZ less its highest diffuse shell for the heavier p block, with core potentials from Cu on. The d block's outer cores and the heavier p block's d shells are correlated, and other cores are frozen. On 14 small reactions of ours, the local approximation was 0.014 eV (0.6% of their mean size) from canonical CCSD(T) on average, and at most 0.04 eV (3%), and bound every complex a little too weakly.", "charges_and_bond_orders": "Charges, Wiberg's bond orders (both in intrinsic atomic orbitals) and frontier levels are ωB97M-V's in SMD. Atoms are numbered by their lines in that point's own structure, and angles are in degrees.", "free_energies": "A free energy adds to each method's energy the zero-point and thermal terms of a rigid rotor and harmonic oscillator, with Grimme's free-rotor entropy for soft modes, at 1 mol/L. Each state is the lowest arrangement that was found for it, with no symmetry number or entropy of conformers, so values are for one bond. Changes of conformer and of hydrogen bonds, the moves of protons away from an intermediate's centre or within the reactants' and products' complexes, and a metal's uptake of water are all taken to be fast.", "barriers_and_rates": "The barrier is the largest rise in free energy along the path, from the separate reactants, their complex, or any intermediate that is reached before that rise's top. B3LYP-D4, with estimated thermal terms, judges which minima off the path are so reached. But where such a minimum seemed deep enough to raise the barrier, and its way in lay within about 30 kJ/mol of that top, ωB97M-V at 25 °C settles it for all methods. Every method's barrier is along the path that is lowest by ωB97M-V, which needn't be its own lowest. Rates are Eyring's, with no tunnelling or recrossing. The continuum is that of pure water at 25 °C at every temperature, which is a rough stand-in for a hot or concentrated bath, and its own entropy is counted in the energy. Bringing molecules together costs a gas's entropy here, so a barrier from the separate reactants probably grows too fast with temperature, by roughly 15 kJ/mol in 100 K, and these rates give no reliable activation energy."}, "known_errors": "These calculations missed their check against measurements, in every method. On 31 measured rates of molecules in water, ωB97M-V's barriers are 13 kJ/mol (17%) off on average, which is over a hundredfold in rate. It orders 49 of 53 clearly different pairs of molecules' rates rightly, but its differences are about as far off as the measured ones are large. Against 19 etch rates of Si, Ge and their compounds, each taken as one site's barrier, it's 27 kJ/mol (30%) off, and orders only 16 of 21 clear pairs rightly, so it doesn't predict selectivities. Its 22 activation energies are 30 kJ/mol (51%) too low on average. No molecule tested an oxidation, fluoride's attack on Si, or any bond of Si or Ge but Si–O, and nothing tested HfO₂, ZrO₂, a low-k film or any III–V compound but AlN. For metals, ωB97M-V's barriers are 15 kJ/mol (29%) too low on average for eight exchanges on dissolved Al and Ga. Against nine etch rates of metals' oxides they are 44 (54%) too low, and order only 8 of 14 clear pairs rightly. In our oxidations by peroxides, ωB97M-V is on average 14 kJ/mol (about 12% of the barrier) above CCSD(T) at 100 highest saddles whose O–O is over 1.7 Å, by up to 49, but on average level with it at 292 shorter ones. So a barrier with a long O–O is probably too high, and its choice between two mechanisms with unlike O–O lengths is unreliable. The products' complex is the lowest oxidised form that was found, which may lie further steps beyond the last saddle. In our own tests, three new searches in place of the one, with an earlier and less thorough way of following them up, moved 102 barriers by 4 kJ/mol (6%) on average, 13 of them by over 10, and by at most 26. Converging and vibrating the structures again in a triple-zeta basis on every atom moved 21 smaller cases' barriers by 1.2 kJ/mol (1.4%) on average, and by at most 4. The forces leave out the grid's response. Adding it, on a finer grid, moved 34 structures' free energies by 0.3 kJ/mol on average (0.4% of a typical barrier), and by at most 3.", "separate_reactants": {"about": "The zero of every level is the cluster alone at 1 mol/L, and the etchant together with its waters at 1 mol/L, each in the continuum. That leaves out the coming together of H₂O₂ and H₃O⁺ from a dilute bath, whose free energy is +17 kJ/mol by ωB97M-V at 1 mol/L, from three waters round each. Its metal has taken up no more water there, so the other levels include any that it then binds. The etchant's waters are arranged as in a further search, for forms with fewer hydrogen bonds, whose softer vibrations lower the free energy. ", "cluster": {"centre": "In2", "centre's_charge": 1.33, "centre's_neighbours": [{"atoms": "In2–As5", "group": "AsH₂, which leaves", "length_ang": 2.59, "bond_order": 0.94, "charge": -0.16}, {"atoms": "In2–O1", "group": "OH", "length_ang": 2.078, "bond_order": 0.55, "charge": -1.02, "hydrogen_bonds_accepted": 0, "angle_from_the_leaving_atom": 128}, {"atoms": "In2–O3", "group": "OH₂", "length_ang": 2.346, "bond_order": 0.23, "charge": -0.73, "hydrogen_bonds_accepted": 0, "angle_from_the_leaving_atom": 106}, {"atoms": "In2–O4", "group": "OH", "length_ang": 2.08, "bond_order": 0.55, "charge": -1.02, "hydrogen_bonds_accepted": 0, "angle_from_the_leaving_atom": 128}], "highest_filled_eV": -8.872, "lowest_empty_eV": 0.272}, "etchant_with_its_waters": {"molecules": "H₂O₂ + H₃O⁺ + 3 H₂O", "highest_filled_eV": -10.837, "imaginary_modes_counted_as_real_per_cm": ["13i"]}}, "mechanism": "oxidation in several steps", "lowest_path_found": [{"point": "the reactants' complex", "molecules": "AsInH₁₁O₅⁺ + H₂O₂ + 2 H₂O", "free_energy_at_25_C_kJ_per_mol": {"ωB97M-V": -54.3, "PBE0-D3(BJ)": -50.0, "r²SCAN-D4": -63.6, "LC-ωPBE-D3(BJ)": -47.1, "ωB97M-V in C-PCM": -74.5}, "energy_without_thermal_terms_by_ωB97M-V_kJ_per_mol": -129.6, "centre": "In2", "centre's_charge": 1.3, "centre's_neighbours": [{"atoms": "In2–As5", "group": "AsH₂, which leaves", "length_ang": 2.59, "bond_order": 0.96, "charge": -0.14}, {"atoms": "In2–O1", "group": "OH₂", "length_ang": 2.374, "bond_order": 0.23, "charge": -0.74, "hydrogen_bonds_accepted": 0, "angle_from_the_leaving_atom": 102}, {"atoms": "In2–O3", "group": "OH", "length_ang": 2.114, "bond_order": 0.45, "charge": -0.86, "hydrogen_bonds_accepted": 2, "angle_from_the_leaving_atom": 170}, {"atoms": "In2–O4", "group": "OH₂", "length_ang": 2.316, "bond_order": 0.26, "charge": -0.74, "hydrogen_bonds_accepted": 0, "angle_from_the_leaving_atom": 104}, {"atoms": "In2–O8", "group": "OH₂", "length_ang": 2.457, "bond_order": 0.2, "charge": -0.73, "hydrogen_bonds_accepted": 0, "angle_from_the_leaving_atom": 90}, {"atoms": "In2–O11", "group": "OH₂", "length_ang": 2.445, "bond_order": 0.21, "charge": -0.74, "hydrogen_bonds_accepted": 0, "angle_from_the_leaving_atom": 93}]}, {"point": "saddle 1", "what": "Between the two ends of its descents, As5–O6 forms and O6–O7 breaks.", "unstable_mode_per_cm": "514i", "that_mode_mostly_changes": ["O6–O7", "As5–O6"], "free_energy_at_25_C_kJ_per_mol": {"ωB97M-V": 55.4, "PBE0-D3(BJ)": 36.8, "r²SCAN-D4": -6.1, "LC-ωPBE-D3(BJ)": 76.0, "ωB97M-V in C-PCM": 38.5}, "energy_without_thermal_terms_by_ωB97M-V_kJ_per_mol": 4.4, "centre": "In2", "centre's_charge": 1.33, "centre's_neighbours": [{"atoms": "In2–As5", "group": "AsH₂(O), which leaves", "length_ang": 2.617, "bond_order": 0.84, "charge": 0.04}, {"atoms": "In2–O1", "group": "OH", "length_ang": 2.105, "bond_order": 0.47, "charge": -0.89, "hydrogen_bonds_accepted": 2, "angle_from_the_leaving_atom": 174}, {"atoms": "In2–O4", "group": "OH₂", "length_ang": 2.332, "bond_order": 0.25, "charge": -0.74, "hydrogen_bonds_accepted": 0, "angle_from_the_leaving_atom": 99}, {"atoms": "In2–O9", "group": "OH₂", "length_ang": 2.393, "bond_order": 0.22, "charge": -0.72, "hydrogen_bonds_accepted": 0, "angle_from_the_leaving_atom": 92}, {"atoms": "In2–O10", "group": "OH₂", "length_ang": 2.379, "bond_order": 0.23, "charge": -0.72, "hydrogen_bonds_accepted": 0, "angle_from_the_leaving_atom": 93}, {"atoms": "In2–O11", "group": "OH₂", "length_ang": 2.323, "bond_order": 0.26, "charge": -0.74, "hydrogen_bonds_accepted": 0, "angle_from_the_leaving_atom": 97}], "other_changing_bonds": [{"atoms": "As5–O6", "length_ang": 2.359, "bond_order": 0.3}, {"atoms": "O6–O7", "length_ang": 1.752, "bond_order": 0.71}], "other_imaginary_modes_counted_as_real_per_cm": ["17i"]}, {"point": "intermediate 1", "what": "an intermediate with the bond whole, and no new group other than water on the metal, after the oxidant has split", "molecules": "AsInH₁₁O₆⁺ + 3 H₂O", "free_energy_at_25_C_kJ_per_mol": {"ωB97M-V": -326.0, "PBE0-D3(BJ)": -314.8, "r²SCAN-D4": -330.7, "LC-ωPBE-D3(BJ)": -334.2, "ωB97M-V in C-PCM": -325.6}, "energy_without_thermal_terms_by_ωB97M-V_kJ_per_mol": -403.2, "centre": "In2", "centre's_charge": 1.47, "centre's_neighbours": [{"atoms": "In2–As5", "group": "AsH₂(O), which leaves", "length_ang": 2.792, "bond_order": 0.49, "charge": 0.76}, {"atoms": "In2–O1", "group": "OH₂", "length_ang": 2.306, "bond_order": 0.26, "charge": -0.73, "hydrogen_bonds_accepted": 0, "angle_from_the_leaving_atom": 91}, {"atoms": "In2–O3", "group": "OH", "length_ang": 2.12, "bond_order": 0.46, "charge": -0.89, "hydrogen_bonds_accepted": 2, "angle_from_the_leaving_atom": 92}, {"atoms": "In2–O4", "group": "OH₂", "length_ang": 2.279, "bond_order": 0.28, "charge": -0.74, "hydrogen_bonds_accepted": 0, "angle_from_the_leaving_atom": 179}, {"atoms": "In2–O9", "group": "OH₂", "length_ang": 2.29, "bond_order": 0.27, "charge": -0.74, "hydrogen_bonds_accepted": 0, "angle_from_the_leaving_atom": 92}, {"atoms": "In2–O10", "group": "OH", "length_ang": 2.095, "bond_order": 0.52, "charge": -0.94, "hydrogen_bonds_accepted": 1, "angle_from_the_leaving_atom": 94}]}, {"point": "saddle 2", "what": "Between the two ends of its descents, In2–O6 forms.", "unstable_mode_per_cm": "91i", "that_mode_mostly_changes": ["In2–O6"], "free_energy_at_25_C_kJ_per_mol": {"ωB97M-V": -308.4, "PBE0-D3(BJ)": -301.3, "r²SCAN-D4": -311.0, "LC-ωPBE-D3(BJ)": -321.4, "ωB97M-V in C-PCM": -303.5}, "energy_without_thermal_terms_by_ωB97M-V_kJ_per_mol": -380.2, "centre": "In2", "centre's_charge": 1.44, "centre's_neighbours": [{"atoms": "In2–As5", "group": "AsH₂(O), which leaves", "length_ang": 2.675, "bond_order": 0.6, "charge": 0.8}, {"atoms": "In2–O1", "group": "OH", "length_ang": 2.092, "bond_order": 0.51, "charge": -0.92, "hydrogen_bonds_accepted": 2, "angle_from_the_leaving_atom": 141}, {"atoms": "In2–O3", "group": "OH₂", "length_ang": 2.275, "bond_order": 0.28, "charge": -0.74, "hydrogen_bonds_accepted": 0, "angle_from_the_leaving_atom": 91}, {"atoms": "In2–O6", "group": "OH₂", "length_ang": 2.796, "bond_order": 0.1, "charge": -0.78, "hydrogen_bonds_accepted": 0, "angle_from_the_leaving_atom": 75}, {"atoms": "In2–O8", "group": "OH", "length_ang": 2.087, "bond_order": 0.52, "charge": -0.94, "hydrogen_bonds_accepted": 1, "angle_from_the_leaving_atom": 107}, {"atoms": "In2–O11", "group": "OH₂", "length_ang": 2.302, "bond_order": 0.27, "charge": -0.74, "hydrogen_bonds_accepted": 0, "angle_from_the_leaving_atom": 88}]}, {"point": "intermediate 2", "what": "an intermediate with the bond whole, after the oxidant has split", "molecules": "AsInH₁₁O₆⁺ + 3 H₂O", "free_energy_at_25_C_kJ_per_mol": {"ωB97M-V": -325.6, "PBE0-D3(BJ)": -314.5, "r²SCAN-D4": -330.2, "LC-ωPBE-D3(BJ)": -334.1, "ωB97M-V in C-PCM": -326.6}, "energy_without_thermal_terms_by_ωB97M-V_kJ_per_mol": -402.1, "centre": "In2", "centre's_charge": 1.47, "centre's_neighbours": [{"atoms": "In2–As5", "group": "AsH₂(O), which leaves", "length_ang": 2.788, "bond_order": 0.49, "charge": 0.76}, {"atoms": "In2–O1", "group": "OH₂", "length_ang": 2.278, "bond_order": 0.28, "charge": -0.74, "hydrogen_bonds_accepted": 0, "angle_from_the_leaving_atom": 179}, {"atoms": "In2–O3", "group": "OH", "length_ang": 2.101, "bond_order": 0.5, "charge": -0.94, "hydrogen_bonds_accepted": 1, "angle_from_the_leaving_atom": 93}, {"atoms": "In2–O4", "group": "OH₂", "length_ang": 2.312, "bond_order": 0.26, "charge": -0.73, "hydrogen_bonds_accepted": 0, "angle_from_the_leaving_atom": 91}, {"atoms": "In2–O7", "group": "OH₂", "length_ang": 2.284, "bond_order": 0.28, "charge": -0.74, "hydrogen_bonds_accepted": 0, "angle_from_the_leaving_atom": 92}, {"atoms": "In2–O10", "group": "OH", "length_ang": 2.114, "bond_order": 0.47, "charge": -0.89, "hydrogen_bonds_accepted": 2, "angle_from_the_leaving_atom": 94}], "imaginary_modes_counted_as_real_per_cm": ["19i"]}, {"point": "saddle 3", "what": "Between the two ends of its descents, In2–As5 breaks.", "unstable_mode_per_cm": "28i", "that_mode_mostly_changes": ["In2–As5"], "free_energy_at_25_C_kJ_per_mol": {"ωB97M-V": -303.2, "PBE0-D3(BJ)": -286.1, "r²SCAN-D4": -298.7, "LC-ωPBE-D3(BJ)": -304.2, "ωB97M-V in C-PCM": -306.4}, "energy_without_thermal_terms_by_ωB97M-V_kJ_per_mol": -376.3, "centre": "In2", "centre's_charge": 1.62, "centre's_neighbours": [{"atoms": "In2–As5", "group": "AsH₂(O), which leaves", "length_ang": 3.952, "bond_order": 0.07, "charge": 0.59}, {"atoms": "In2–O1", "group": "OH", "length_ang": 2.064, "bond_order": 0.55, "charge": -0.93, "hydrogen_bonds_accepted": 1, "angle_from_the_leaving_atom": 66}, {"atoms": "In2–O3", "group": "OH₂", "length_ang": 2.251, "bond_order": 0.31, "charge": -0.74, "hydrogen_bonds_accepted": 0, "angle_from_the_leaving_atom": 86}, {"atoms": "In2–O4", "group": "OH₂", "length_ang": 2.207, "bond_order": 0.32, "charge": -0.73, "hydrogen_bonds_accepted": 0, "angle_from_the_leaving_atom": 61}, {"atoms": "In2–O7", "group": "OH₂", "length_ang": 2.3, "bond_order": 0.26, "charge": -0.71, "hydrogen_bonds_accepted": 0, "angle_from_the_leaving_atom": 81}, {"atoms": "In2–O8", "group": "OH", "length_ang": 2.045, "bond_order": 0.62, "charge": -0.99, "hydrogen_bonds_accepted": 0, "angle_from_the_leaving_atom": 167}]}, {"point": "the products' complex", "molecules": "AsInH₁₁O₆⁺ + 3 H₂O", "free_energy_at_25_C_kJ_per_mol": {"ωB97M-V": -338.2, "PBE0-D3(BJ)": -315.2, "r²SCAN-D4": -336.4, "LC-ωPBE-D3(BJ)": -337.2, "ωB97M-V in C-PCM": -339.9}, "energy_without_thermal_terms_by_ωB97M-V_kJ_per_mol": -411.7, "centre": "In2", "centre's_charge": 1.56, "centre's_neighbours": [{"atoms": "In2–As5", "group": "AsH₂(O), which leaves", "length_ang": 3.447, "bond_order": 0.06, "charge": 0.57}, {"atoms": "In2–O1", "group": "OH", "length_ang": 2.063, "bond_order": 0.58, "charge": -1.0, "hydrogen_bonds_accepted": 0}, {"atoms": "In2–O3", "group": "OH₂", "length_ang": 2.27, "bond_order": 0.28, "charge": -0.75, "hydrogen_bonds_accepted": 0}, {"atoms": "In2–O4", "group": "OH₂", "length_ang": 2.29, "bond_order": 0.27, "charge": -0.73, "hydrogen_bonds_accepted": 0}, {"atoms": "In2–O6", "group": "O(As)", "length_ang": 2.098, "bond_order": 0.47, "charge": -0.93, "hydrogen_bonds_accepted": 2}, {"atoms": "In2–O7", "group": "OH₂", "length_ang": 2.272, "bond_order": 0.28, "charge": -0.74, "hydrogen_bonds_accepted": 0}, {"atoms": "In2–O10", "group": "OH₂", "length_ang": 2.319, "bond_order": 0.25, "charge": -0.71, "hydrogen_bonds_accepted": 0}]}], "barrier": {"at_25_C_kJ_per_mol": {"ωB97M-V": 109.8, "PBE0-D3(BJ)": 90.6, "r²SCAN-D4": 57.5, "LC-ωPBE-D3(BJ)": 123.1, "ωB97M-V in C-PCM": 113.0}, "range_over_the_methods_kJ_per_mol": 65.6, "that_range_as_percent_of_ωB97M-V's_barrier": 60, "by_ωB97M-V_it_runs": "from the reactants' complex to saddle 1", "its_parts_by_ωB97M-V_kJ_per_mol": {"energy_in_a_vacuum": 165.9, "the_continuum": -31.9, "zero_point_energy": -15.3, "thermal_enthalpy": 5.5, "minus_T_times_entropy": -14.4}, "the_same_rise_by_the_structures'_B3LYP-D4_kJ_per_mol": 76.8}, "rates": [{"celsius": 25, "barrier_by_ωB97M-V_kJ_per_mol": 109.8, "log10_of_the_rate_per_second_with_1_mol_per_L_of_etchant_with_its_parts_together": {"ωB97M-V": -6.4, "PBE0-D3(BJ)": -3.1, "r²SCAN-D4": 2.7, "LC-ωPBE-D3(BJ)": -8.8, "ωB97M-V in C-PCM": -7.0}}, {"celsius": 80, "barrier_by_ωB97M-V_kJ_per_mol": 107.6, "log10_of_the_rate_per_second_with_1_mol_per_L_of_etchant_with_its_parts_together": {"ωB97M-V": -3.0, "PBE0-D3(BJ)": -0.1, "r²SCAN-D4": 4.7, "LC-ωPBE-D3(BJ)": -5.0, "ωB97M-V in C-PCM": -3.5}}], "another_path": {"mechanism": "oxidation in several steps", "points": ["the reactants' complex", {"point": "saddle 4", "what": "Between the two ends of its descents, As5–O6 forms, O6–O7 breaks and H18 moves from O6 to O7.", "unstable_mode_per_cm": "516i", "that_mode_mostly_changes": ["O6–O7", "As5–O6"], "free_energy_at_25_C_kJ_per_mol": {"ωB97M-V": 56.6, "PBE0-D3(BJ)": 37.9, "r²SCAN-D4": -4.9, "LC-ωPBE-D3(BJ)": 77.2, "ωB97M-V in C-PCM": 39.7}, "energy_without_thermal_terms_by_ωB97M-V_kJ_per_mol": 4.4, "centre": "In2", "centre's_charge": 1.33, "centre's_neighbours": [{"atoms": "In2–As5", "group": "AsH₂(O), which leaves", "length_ang": 2.617, "bond_order": 0.84, "charge": 0.04}, {"atoms": "In2–O1", "group": "OH", "length_ang": 2.105, "bond_order": 0.47, "charge": -0.89, "hydrogen_bonds_accepted": 2, "angle_from_the_leaving_atom": 174}, {"atoms": "In2–O4", "group": "OH₂", "length_ang": 2.331, "bond_order": 0.25, "charge": -0.74, "hydrogen_bonds_accepted": 0, "angle_from_the_leaving_atom": 99}, {"atoms": "In2–O9", "group": "OH₂", "length_ang": 2.394, "bond_order": 0.22, "charge": -0.72, "hydrogen_bonds_accepted": 0, "angle_from_the_leaving_atom": 92}, {"atoms": "In2–O10", "group": "OH₂", "length_ang": 2.379, "bond_order": 0.23, "charge": -0.72, "hydrogen_bonds_accepted": 0, "angle_from_the_leaving_atom": 92}, {"atoms": "In2–O11", "group": "OH₂", "length_ang": 2.323, "bond_order": 0.26, "charge": -0.74, "hydrogen_bonds_accepted": 0, "angle_from_the_leaving_atom": 97}], "other_changing_bonds": [{"atoms": "As5–O6", "length_ang": 2.359, "bond_order": 0.3}, {"atoms": "O6–O7", "length_ang": 1.752, "bond_order": 0.71}, {"atoms": "O7–H18", "length_ang": 2.055, "bond_order": 0}]}, {"point": "intermediate 3", "what": "an intermediate with the bond whole, and no new group other than water on the metal, after the oxidant has split", "molecules": "AsInH₁₁O₆⁺ + 3 H₂O", "free_energy_at_25_C_kJ_per_mol": {"ωB97M-V": -307.9, "PBE0-D3(BJ)": -305.7, "r²SCAN-D4": -319.6, "LC-ωPBE-D3(BJ)": -322.5, "ωB97M-V in C-PCM": -301.6}, "energy_without_thermal_terms_by_ωB97M-V_kJ_per_mol": -378.9, "centre": "In2", "centre's_charge": 1.41, "centre's_neighbours": [{"atoms": "In2–As5", "group": "AsH₂(O), which leaves", "length_ang": 2.647, "bond_order": 0.68, "charge": 0.83}, {"atoms": "In2–O1", "group": "OH₂", "length_ang": 2.275, "bond_order": 0.29, "charge": -0.74, "hydrogen_bonds_accepted": 0, "angle_from_the_leaving_atom": 95}, {"atoms": "In2–O3", "group": "OH", "length_ang": 2.086, "bond_order": 0.52, "charge": -0.94, "hydrogen_bonds_accepted": 1, "angle_from_the_leaving_atom": 174}, {"atoms": "In2–O4", "group": "OH₂", "length_ang": 2.284, "bond_order": 0.28, "charge": -0.74, "hydrogen_bonds_accepted": 0, "angle_from_the_leaving_atom": 92}, {"atoms": "In2–O8", "group": "OH₂", "length_ang": 2.341, "bond_order": 0.24, "charge": -0.72, "hydrogen_bonds_accepted": 0, "angle_from_the_leaving_atom": 90}, {"atoms": "In2–O10", "group": "OH₂", "length_ang": 2.314, "bond_order": 0.26, "charge": -0.74, "hydrogen_bonds_accepted": 0, "angle_from_the_leaving_atom": 91}]}, {"point": "saddle 5", "what": "Between the two ends of its descents, H18 moves from O8 to O11 and H28 moves from O11 to O6.", "unstable_mode_per_cm": "1203i", "that_mode_mostly_changes": ["O6–H28", "O11–H28", "O11–H18", "O8–H18"], "free_energy_at_25_C_kJ_per_mol": {"ωB97M-V": -304.7, "PBE0-D3(BJ)": -305.5, "r²SCAN-D4": -325.3, "LC-ωPBE-D3(BJ)": -322.5, "ωB97M-V in C-PCM": -302.1}, "energy_without_thermal_terms_by_ωB97M-V_kJ_per_mol": -360.7, "centre": "In2", "centre's_charge": 1.45, "centre's_neighbours": [{"atoms": "In2–As5", "group": "AsH₂(O), which leaves", "length_ang": 2.703, "bond_order": 0.58, "charge": 0.77}, {"atoms": "In2–O1", "group": "OH₂", "length_ang": 2.322, "bond_order": 0.25, "charge": -0.71, "hydrogen_bonds_accepted": 0, "angle_from_the_leaving_atom": 176}, {"atoms": "In2–O3", "group": "OH₂", "length_ang": 2.278, "bond_order": 0.28, "charge": -0.74, "hydrogen_bonds_accepted": 0, "angle_from_the_leaving_atom": 94}, {"atoms": "In2–O4", "group": "OH₂", "length_ang": 2.298, "bond_order": 0.27, "charge": -0.74, "hydrogen_bonds_accepted": 0, "angle_from_the_leaving_atom": 94}, {"atoms": "In2–O8", "group": "OH₂", "length_ang": 2.161, "bond_order": 0.4, "charge": -0.82, "hydrogen_bonds_accepted": 0, "angle_from_the_leaving_atom": 94}, {"atoms": "In2–O10", "group": "OH", "length_ang": 2.104, "bond_order": 0.51, "charge": -0.94, "hydrogen_bonds_accepted": 1, "angle_from_the_leaving_atom": 102}], "other_changing_bonds": [{"atoms": "O6–H28", "length_ang": 1.228, "bond_order": 0.41}, {"atoms": "O8–H18", "length_ang": 1.191, "bond_order": 0.44}, {"atoms": "O11–H18", "length_ang": 1.229, "bond_order": 0.41}, {"atoms": "O11–H28", "length_ang": 1.196, "bond_order": 0.44}], "other_imaginary_modes_counted_as_real_per_cm": ["55i"]}, "intermediate 1", "saddle 2", "intermediate 2", "saddle 3", "the products' complex"], "barrier_at_25_C_kJ_per_mol": {"ωB97M-V": 110.9, "PBE0-D3(BJ)": 87.9, "r²SCAN-D4": 58.7, "LC-ωPBE-D3(BJ)": 124.2, "ωB97M-V in C-PCM": 114.2}}, "a_third_path": {"mechanism": "oxidation in several steps", "points": ["the reactants' complex", {"point": "saddle 6", "what": "Between the two ends of its descents, In2–O6 forms, H13 moves from O8 to O3 and H20 moves from O6 to O8.", "unstable_mode_per_cm": "812i", "that_mode_mostly_changes": ["O8–H13", "O3–H13"], "free_energy_at_25_C_kJ_per_mol": {"ωB97M-V": -21.4, "PBE0-D3(BJ)": -22.2, "r²SCAN-D4": -40.7, "LC-ωPBE-D3(BJ)": -17.3, "ωB97M-V in C-PCM": -40.9}, "energy_without_thermal_terms_by_ωB97M-V_kJ_per_mol": -84.0, "centre": "In2", "centre's_charge": 1.3, "centre's_neighbours": [{"atoms": "In2–As5", "group": "AsH₂, which leaves", "length_ang": 2.599, "bond_order": 0.95, "charge": -0.15}, {"atoms": "In2–O1", "group": "OH₂", "length_ang": 2.383, "bond_order": 0.23, "charge": -0.72, "hydrogen_bonds_accepted": 0, "angle_from_the_leaving_atom": 95}, {"atoms": "In2–O3", "group": "OH₂", "length_ang": 2.196, "bond_order": 0.38, "charge": -0.82, "hydrogen_bonds_accepted": 0, "angle_from_the_leaving_atom": 112}, {"atoms": "In2–O4", "group": "OH₂", "length_ang": 2.326, "bond_order": 0.26, "charge": -0.72, "hydrogen_bonds_accepted": 1, "angle_from_the_leaving_atom": 103}, {"atoms": "In2–O6", "group": "OH(O)", "length_ang": 2.45, "bond_order": 0.22, "charge": -0.4, "hydrogen_bonds_accepted": 1, "angle_from_the_leaving_atom": 168}, {"atoms": "In2–O9", "group": "OH₂", "length_ang": 2.304, "bond_order": 0.27, "charge": -0.74, "hydrogen_bonds_accepted": 0, "angle_from_the_leaving_atom": 104}], "other_changing_bonds": [{"atoms": "O3–H13", "length_ang": 1.176, "bond_order": 0.46}, {"atoms": "O6–H20", "length_ang": 1.071, "bond_order": 0.57}, {"atoms": "O8–H13", "length_ang": 1.25, "bond_order": 0.39}, {"atoms": "O8–H20", "length_ang": 1.416, "bond_order": 0.26}]}, {"point": "intermediate 4", "what": "an intermediate with the bond whole, and a new group other than water on the metal", "molecules": "AsInH₉O₅⁺ + 4 H₂O", "free_energy_at_25_C_kJ_per_mol": {"ωB97M-V": -52.9, "PBE0-D3(BJ)": -53.9, "r²SCAN-D4": -63.5, "LC-ωPBE-D3(BJ)": -42.9, "ωB97M-V in C-PCM": -71.6}, "energy_without_thermal_terms_by_ωB97M-V_kJ_per_mol": -136.8, "centre": "In2", "centre's_charge": 1.28, "centre's_neighbours": [{"atoms": "In2–As5", "group": "AsH₂, which leaves", "length_ang": 2.585, "bond_order": 0.99, "charge": -0.11}, {"atoms": "In2–O1", "group": "OH₂", "length_ang": 2.227, "bond_order": 0.32, "charge": -0.74, "hydrogen_bonds_accepted": 0, "angle_from_the_leaving_atom": 123}, {"atoms": "In2–O3", "group": "OH₂", "length_ang": 2.367, "bond_order": 0.24, "charge": -0.74, "hydrogen_bonds_accepted": 0, "angle_from_the_leaving_atom": 99}, {"atoms": "In2–O4", "group": "OH₂", "length_ang": 2.367, "bond_order": 0.25, "charge": -0.75, "hydrogen_bonds_accepted": 0, "angle_from_the_leaving_atom": 100}, {"atoms": "In2–O6", "group": "O(O)", "length_ang": 2.15, "bond_order": 0.46, "charge": -0.56, "hydrogen_bonds_accepted": 1, "angle_from_the_leaving_atom": 136}]}, {"point": "saddle 7", "what": "Between the two ends of its descents, As5–O7 forms, In2–As5 breaks, O6–O7 breaks, H18 moves from O8 to O6 and H22 moves from O3 to O8.", "unstable_mode_per_cm": "507i", "that_mode_mostly_changes": ["O6–O7", "As5–O7"], "free_energy_at_25_C_kJ_per_mol": {"ωB97M-V": 64.6, "PBE0-D3(BJ)": 53.7, "r²SCAN-D4": 6.1, "LC-ωPBE-D3(BJ)": 90.1, "ωB97M-V in C-PCM": 46.6}, "energy_without_thermal_terms_by_ωB97M-V_kJ_per_mol": -1.8, "centre": "In2", "centre's_charge": 1.35, "centre's_neighbours": [{"atoms": "In2–As5", "group": "AsH₂, which leaves", "length_ang": 2.675, "bond_order": 0.72, "charge": -0.1}, {"atoms": "In2–O1", "group": "OH₂", "length_ang": 2.327, "bond_order": 0.25, "charge": -0.73, "hydrogen_bonds_accepted": 0, "angle_from_the_leaving_atom": 97}, {"atoms": "In2–O3", "group": "OH", "length_ang": 2.09, "bond_order": 0.51, "charge": -0.94, "hydrogen_bonds_accepted": 1, "angle_from_the_leaving_atom": 172}, {"atoms": "In2–O4", "group": "OH₂", "length_ang": 2.32, "bond_order": 0.25, "charge": -0.71, "hydrogen_bonds_accepted": 0, "angle_from_the_leaving_atom": 94}, {"atoms": "In2–O7", "group": "O(O)", "length_ang": 2.164, "bond_order": 0.39, "charge": -0.54, "hydrogen_bonds_accepted": 1, "angle_from_the_leaving_atom": 71}, {"atoms": "In2–O11", "group": "OH₂", "length_ang": 2.363, "bond_order": 0.24, "charge": -0.74, "hydrogen_bonds_accepted": 0, "angle_from_the_leaving_atom": 90}], "other_changing_bonds": [{"atoms": "As5–O7", "length_ang": 2.839, "bond_order": 0.26}, {"atoms": "O6–O7", "length_ang": 1.759, "bond_order": 0.66}, {"atoms": "O6–H18", "length_ang": 1.027, "bond_order": 0.65}, {"atoms": "O8–H18", "length_ang": 1.552, "bond_order": 0.18}]}, "the products' complex"], "barrier_at_25_C_kJ_per_mol": {"ωB97M-V": 119.0, "PBE0-D3(BJ)": 107.6, "r²SCAN-D4": 69.7, "LC-ωPBE-D3(BJ)": 137.2, "ωB97M-V in C-PCM": 121.1}}, "net_reaction": {"about": "That bond's reaction with the neutral reagent, between separate molecules in the continuum with no explicit water, each at 1 mol/L but for water, which is pure. The form of [OH][In]([OH])(<-[OH2])[O][AsH2] that is used has OH(As)(In) and OH(In) in place of the named form's O(As)(In) and OH₂(In), since none was found that is clearly lower by ωB97M-V. The path's own products may differ from these, as by taking up water. Against eight measured equilibria, ωB97M-V's net reactions are 28 kJ/mol (109%) too favourable for the four in which HF replaces a borate's OH, and 6 (47%) off on average for the rest.", "smiles": "OO + [OH][In]([OH])(<-[OH2])[AsH2] >> O + [OH][In]([OH])(<-[OH2])[O][AsH2]", "free_energy_at_25_C_kJ_per_mol": {"ωB97M-V": -264.9, "PBE0-D3(BJ)": -246.2, "r²SCAN-D4": -252.5, "LC-ωPBE-D3(BJ)": -268.7, "CCSD(T)": -273.3, "ωB97M-V in C-PCM": -247.3}, "energy_without_thermal_terms_by_ωB97M-V_kJ_per_mol": -275.0}, "other_saddles_or_held_points": {"about": "These are the structures' own B3LYP-D4 energies, with no thermal terms, above the reactants' complex. None is on the paths above.", "list": [{"between": ["intermediate 3", "an intermediate with the bond whole, after the oxidant has split"], "is_a_saddle": true, "energy_kJ_per_mol": -185.9, "changing_bonds_ang": ["In–O 3.06"]}, {"between": ["intermediate 4", "an intermediate with the bond whole, and a new group other than water on the metal"], "is_a_saddle": true, "energy_kJ_per_mol": 22.0, "changing_bonds_ang": ["O–H 1.19", "O–H 1.06", "O–H 1.23", "O–H 1.45"]}, {"between": ["the reactants' complex", "the products' complex"], "is_a_saddle": true, "energy_kJ_per_mol": 95.3, "changing_bonds_ang": ["In–As 2.71", "In–O 2.24", "As–O 2.78", "O–O 1.83", "O–H 1.74"]}, {"between": ["an intermediate with the bond whole, and a new group other than water on the metal", "an intermediate with the bond whole, after the oxidant has split"], "is_a_saddle": true, "energy_kJ_per_mol": 98.6, "changing_bonds_ang": ["As–O 2.29", "O–O 1.77", "O–H 2.06"]}]}, "starts_in_the_search": 12567, "doubts": ["Some of these results are doubtful; see the notes after them."], "series": ["In(OH)₂(H₂O) bound to an element of group V, in which what changes is the group that leaves", "M(OH)₂(H₂O)–AsH₂, in which what changes is the element M", "In(OH)₂(H₂O)–AsH₂ with each etchant"], "structures_ang": {"the separate cluster": ["O -0.539 2.284 -0.703", "In -0.107 0.570 0.389", "O -0.529 -0.839 -1.438", "O -1.982 0.349 1.265", "As 2.180 -0.184 1.342", "H 0.273 2.638 -1.095", "H -0.407 -1.780 -1.226", "H -1.444 -0.767 -1.762", "H -1.946 -0.334 1.951", "H 2.767 -0.292 -0.064", "H 1.734 -1.646 1.341"], "the reactants' complex": ["O -1.372 0.722 -1.869", "In 0.112 1.415 -0.151", "O -0.750 -0.189 0.925", "O 1.505 -0.217 -1.024", "As 1.041 3.636 -1.105", "O 1.182 -1.450 2.072", "O 1.858 -2.018 0.930", "O -1.727 2.639 0.923", "O -1.617 -1.867 -0.891", "O 0.167 -3.804 -0.058", "O 1.775 1.330 1.640", "H -0.989 0.844 -2.753", "H -1.396 0.120 1.577", "H 2.355 0.156 -1.307", "H 1.720 -0.899 -0.328", "H -0.053 3.698 -2.170", "H 1.998 2.895 -2.036", "H -1.906 3.472 0.456", "H 1.248 -2.762 0.635", "H 0.368 -0.992 1.653", "H 1.556 1.908 2.389", "H -2.576 2.168 0.934", "H -1.523 -0.249 -1.766", "H -2.542 -2.125 -0.759", "H -0.276 -4.376 0.588", "H -0.537 -3.195 -0.393", "H 1.760 0.417 2.000", "H -1.380 -1.278 -0.110"], "saddle 1": ["O 1.678 1.508 0.229", "In 0.127 0.094 0.064", "O 0.384 3.722 0.902", "O -1.262 1.943 -0.237", "As -1.691 -1.788 0.094", "O -2.320 -4.054 0.271", "O -2.890 -5.706 0.401", "O 2.298 2.046 -2.293", "O 0.060 0.306 2.446", "O 1.905 -1.474 0.267", "O 0.478 0.091 -2.233", "H 2.377 1.185 0.817", "H 0.668 4.465 0.348", "H -0.818 2.733 0.180", "H -2.115 1.836 0.214", "H -2.661 -1.150 1.072", "H -2.454 -1.385 -1.155", "H -1.396 -4.296 0.464", "H -3.424 -5.568 1.201", "H 1.017 2.975 0.698", "H -0.329 0.298 -2.731", "H 3.194 1.761 -2.529", "H -0.808 0.072 2.815", "H 0.225 1.218 2.738", "H 1.679 -2.346 -0.097", "H 2.719 -1.205 -0.192", "H 1.137 0.808 -2.451", "H 2.222 1.910 -1.305"], "intermediate 1": ["O 0.073 -2.043 -0.879", "In -0.179 -0.112 0.356", "O 0.123 0.891 -1.488", "O -2.408 -0.173 -0.115", "As 2.547 -0.062 0.960", "O 3.600 -0.597 -0.403", "O -1.399 0.852 3.673", "O 1.849 -0.818 -2.498", "O -0.543 1.902 1.382", "O -0.701 -1.161 2.092", "O -2.254 0.644 -2.647", "H 0.419 -2.782 -0.351", "H 0.446 1.790 -1.324", "H -2.547 0.084 -1.070", "H -2.670 1.498 -2.837", "H 3.100 -0.943 2.053", "H 3.217 1.241 1.331", "H 1.242 -0.047 -2.286", "H 3.040 -0.687 -1.214", "H 0.754 -1.856 -1.575", "H -2.356 0.841 3.823", "H 2.005 -0.814 -3.453", "H -0.944 1.701 2.277", "H -1.183 2.461 0.913", "H 0.084 -1.611 2.439", "H -1.191 -0.001 3.186", "H -2.799 -1.054 -0.003", "H -1.326 0.856 -2.340"], "saddle 2": ["O -1.672 1.227 1.615", "In -0.439 0.136 0.325", "O 1.381 0.778 1.529", "O 3.490 -0.579 0.698", "As 0.930 0.415 -1.957", "O -0.697 2.843 -0.325", "O -4.109 0.822 0.682", "O -0.185 -1.834 0.966", "O 1.962 -2.576 -0.327", "O 1.685 -1.090 -2.553", "O -2.313 -0.304 -0.937", "H -4.623 0.183 1.201", "H 1.565 1.727 1.439", "H 4.062 -0.874 1.423", "H 3.055 -1.398 0.353", "H 0.169 0.837 -3.181", "H 2.074 1.393 -1.935", "H -1.224 2.660 0.483", "H -2.288 0.111 -1.814", "H 1.108 -2.402 0.186", "H 1.807 -1.708 -1.781", "H -1.364 1.168 2.532", "H 2.218 0.301 1.238", "H 2.118 -3.531 -0.315", "H -0.968 -2.357 0.734", "H -3.111 0.071 -0.466", "H -3.281 0.999 1.214", "H -1.351 2.984 -1.027"], "intermediate 2": ["O 1.821 -1.584 0.574", "In -0.008 -0.359 -0.014", "O -0.263 -1.679 -1.627", "O 1.347 0.866 -1.432", "As -2.223 1.178 -0.723", "O -2.279 1.577 -2.480", "O -1.250 -1.682 1.373", "O 3.031 0.243 2.099", "O -0.206 0.129 -3.517", "O 0.507 0.897 1.607", "O -0.731 -0.344 3.611", "H 2.315 -1.929 -0.187", "H -1.111 -2.138 -1.529", "H 3.661 0.822 1.643", "H 2.136 0.670 1.973", "H -2.412 2.563 -0.152", "H -3.620 0.638 -0.521", "H 1.368 1.812 -1.214", "H -0.931 -2.599 1.405", "H 2.453 -1.012 1.094", "H -1.160 -1.319 2.301", "H 0.949 0.798 -2.336", "H -0.047 -0.166 -4.425", "H -0.279 -0.693 -2.936", "H 0.226 1.807 1.426", "H -1.472 0.172 3.963", "H -0.263 0.259 2.964", "H -1.559 1.075 -2.939"], "saddle 3": ["O -2.604 0.139 0.083", "In -1.239 0.752 -1.339", "O -0.312 -1.298 -1.428", "O 0.819 1.474 -1.000", "As 0.146 0.877 2.360", "O 0.457 -0.948 2.477", "O -1.770 2.931 -0.833", "O -1.557 0.927 -3.351", "O 2.874 -1.509 1.453", "O -1.467 -2.090 0.887", "O 2.299 -0.706 -1.025", "H -3.479 0.074 -0.332", "H -0.633 -1.813 -0.644", "H 1.500 0.739 -1.027", "H 1.094 2.144 -1.648", "H 0.263 1.129 3.865", "H 1.613 1.238 2.131", "H -2.048 1.744 -3.531", "H -1.741 3.108 0.124", "H -2.061 -1.310 0.670", "H 3.034 -0.852 -1.639", "H -1.184 3.594 -1.236", "H 1.983 -1.354 1.871", "H 3.028 -2.463 1.525", "H -2.041 -2.837 1.111", "H -0.243 -1.405 1.950", "H 2.596 -1.032 -0.126", "H 0.675 -1.253 -1.347"], "the products' complex": ["O -0.186 -1.779 -2.434", "In -0.159 -0.361 -0.935", "O -0.218 -1.926 0.708", "O 2.129 -0.415 -0.854", "As 0.942 2.480 0.678", "O -0.317 1.169 0.492", "O -2.430 -0.404 -0.980", "O 2.455 -2.630 0.699", "O -0.866 -0.216 2.694", "O -0.078 1.312 -2.539", "O -2.841 1.905 0.273", "H 0.708 -1.880 -2.793", "H 0.691 -2.295 0.812", "H 2.501 0.378 -0.432", "H 2.402 -1.183 -0.291", "H 0.827 2.594 2.202", "H -0.005 3.668 0.463", "H -0.194 -0.071 3.377", "H -2.797 -0.453 -1.878", "H 2.963 -2.583 1.525", "H 2.738 -3.454 0.270", "H -0.428 -1.462 1.563", "H -1.869 1.747 0.463", "H -0.645 0.426 1.960", "H 0.369 1.042 -3.358", "H 0.379 2.119 -2.246", "H -2.784 0.436 -0.569", "H -3.287 1.835 1.131"], "saddle 4": ["O 1.686 1.501 0.238", "In 0.127 0.096 0.066", "O 0.402 3.730 0.875", "O -1.250 1.949 -0.250", "As -1.701 -1.776 0.095", "O -2.333 -4.044 0.255", "O -2.909 -5.693 0.378", "O 2.345 2.009 -2.280", "O 0.044 0.315 2.448", "O 1.892 -1.484 0.295", "O 0.500 0.077 -2.227", "H 2.375 1.177 0.837", "H 0.696 4.463 0.314", "H -0.802 2.741 0.159", "H -2.104 1.851 0.201", "H -2.674 -1.126 1.062", "H -2.454 -1.381 -1.161", "H -1.440 -4.271 0.573", "H -3.559 -5.523 1.081", "H 1.031 2.975 0.687", "H -0.300 0.292 -2.733", "H 3.240 1.712 -2.502", "H -0.828 0.087 2.811", "H 0.212 1.227 2.739", "H 1.666 -2.352 -0.078", "H 2.715 -1.219 -0.149", "H 1.171 0.784 -2.444", "H 2.253 1.882 -1.292"], "intermediate 3": ["O 1.578 0.743 -0.755", "In -0.564 0.054 -0.418", "O -0.915 0.004 -2.473", "O 0.003 -2.157 -0.484", "As -0.388 0.113 2.223", "O 1.079 -0.555 2.848", "O 1.504 -2.808 1.572", "O -2.843 -0.457 -0.260", "O -1.181 2.549 -3.098", "O -1.257 2.262 -0.447", "O 3.053 0.360 1.382", "H 2.005 0.307 -1.510", "H -0.207 -0.480 -2.924", "H 0.470 -2.399 -1.300", "H 0.590 -2.455 0.282", "H -1.524 -0.611 2.908", "H -0.517 1.503 2.801", "H -3.083 -0.937 0.550", "H 1.138 -3.546 2.082", "H 2.187 0.606 0.040", "H 1.345 -1.981 2.132", "H -3.154 -1.014 -0.994", "H -1.086 1.552 -3.019", "H -2.033 2.699 -3.534", "H -0.646 2.851 0.025", "H -1.263 2.565 -1.399", "H 3.383 1.190 1.758", "H 2.328 0.043 2.011"], "saddle 5": ["O -0.746 0.661 -2.679", "In -0.330 0.328 -0.420", "O 1.746 1.128 -0.906", "O -2.412 -0.639 -0.318", "As 0.276 -0.201 2.160", "O 1.688 -1.253 2.274", "O 3.508 0.046 0.753", "O 0.349 -1.591 -1.144", "O -3.738 1.660 -0.531", "O -1.170 2.252 -0.276", "O 1.533 -2.902 0.508", "H -1.288 1.450 -2.848", "H 1.784 2.095 -0.827", "H -3.081 0.099 -0.410", "H -2.580 -1.257 -1.048", "H -0.769 -0.860 3.032", "H 0.666 0.974 3.020", "H 0.929 -2.263 -0.350", "H 2.909 -0.428 1.395", "H -1.217 -0.074 -3.107", "H 4.000 0.690 1.284", "H 0.918 -1.499 -1.924", "H -2.815 2.029 -0.385", "H 2.446 0.768 -0.278", "H -4.255 1.927 0.244", "H -0.932 2.638 0.581", "H 0.979 -3.648 0.783", "H 1.602 -2.129 1.418"], "saddle 6": ["O 2.100 0.257 -1.530", "In -0.232 -0.051 -1.144", "O -1.988 -0.309 0.148", "O -0.055 2.137 -0.374", "As -0.913 0.259 -3.633", "O 0.849 -0.102 1.054", "O 1.776 0.976 1.273", "O -1.211 0.294 2.349", "O 0.185 -2.309 -0.955", "O 2.053 -2.560 0.936", "O -1.645 2.815 1.609", "H 2.510 -0.553 -1.879", "H -1.715 -0.086 1.271", "H -0.731 2.457 0.301", "H 0.008 2.809 -1.071", "H -2.038 -0.767 -3.505", "H 0.092 -0.800 -4.083", "H -2.326 -1.216 0.088", "H 1.339 1.711 0.781", "H 0.051 0.058 1.751", "H -1.584 1.921 2.045", "H -1.457 -0.281 3.088", "H 2.567 0.449 -0.697", "H 0.898 -2.539 -0.293", "H 1.740 -1.668 1.213", "H 1.837 -3.151 1.673", "H -2.582 2.930 1.389", "H 0.472 -2.678 -1.806"], "intermediate 4": ["O -0.782 0.710 -1.186", "In 0.668 1.601 0.250", "O -1.294 1.864 1.548", "O 2.389 0.571 -1.007", "As 1.412 4.074 0.121", "O 1.019 -0.054 1.577", "O 1.887 -1.085 1.043", "O -1.343 -0.667 2.515", "O -2.110 -1.301 0.021", "O 0.246 -2.530 -0.603", "O 0.792 -0.876 -2.711", "H -1.360 0.028 -0.747", "H -1.478 1.039 2.062", "H 2.555 -0.162 -0.367", "H 1.982 0.116 -1.781", "H -0.039 4.538 0.004", "H 1.572 3.971 -1.395", "H -1.193 2.573 2.203", "H 1.269 -1.657 0.513", "H -0.374 -0.601 2.267", "H 0.640 -1.653 -2.120", "H -1.395 -1.055 3.401", "H -0.297 0.209 -1.891", "H -3.030 -1.555 -0.152", "H 0.253 -3.497 -0.535", "H -0.680 -2.246 -0.405", "H 0.716 -1.192 -3.624", "H -2.024 -1.166 0.998"], "saddle 7": ["O -0.119 -1.113 -2.300", "In -0.051 -1.095 0.026", "O -1.996 -0.331 0.073", "O -0.916 -3.241 -0.137", "As 2.474 -1.940 0.292", "O 0.717 2.248 -0.349", "O 1.274 0.616 -0.002", "O -1.572 2.140 0.829", "O 0.140 1.556 -2.891", "O 1.287 0.989 2.709", "O -0.314 -1.158 2.374", "H -0.062 -0.173 -2.607", "H -2.372 -0.323 -0.820", "H -1.779 -3.339 0.300", "H -0.341 -3.913 0.267", "H 3.005 -1.033 1.387", "H 3.179 -1.209 -0.838", "H -0.183 2.243 0.145", "H -0.947 -1.464 -2.665", "H 0.821 1.818 2.893", "H -1.473 2.129 1.793", "H -1.813 1.191 0.570", "H 0.849 1.752 -3.526", "H 0.499 2.084 -1.309", "H -0.653 1.977 -3.261", "H 1.373 0.952 1.719", "H -1.232 -0.996 2.642", "H 0.204 -0.366 2.685"]}, "notes_on_the_results": {"doubts": ["For saddle 3: the surface is so flat that the vibrations don't confirm it as a saddle.", "The structures' own method gives a barrier 33 kJ/mol lower, so ωB97M-V's own saddle may lie elsewhere."]}, "run_times": ["search by a learned potential (OrbMol-v2) plus a model of solvation, 3 runs (28 atoms): 378 to 809 s each on 32 vCPUs (AMD EPYC).", "convergence of saddles, with the descents to their ends, by B3LYP-D4 in C-PCM water, in PySCF, 21 runs (28 atoms): 465 to 3,941 s each on 8 vCPUs (AMD EPYC, Intel Xeon).", "relaxation of the lowest candidates by B3LYP-D4 in C-PCM water, in PySCF, 12 runs (28 atoms): 417 to 721 s each on 8 vCPUs (AMD EPYC, Intel Xeon).", "vibrations by B3LYP-D4 in C-PCM water, in PySCF, 20 runs (28 atoms): 539 to 1,517 s each on 32 vCPUs (AMD EPYC, Intel Xeon).", "def2-TZVPD single points in PySCF, in four functionals in SMD water, and in ωB97M-V also in C-PCM and a vacuum, 30 runs (28 atoms): 589 to 1,072 s each on 8 vCPUs (AMD EPYC, Intel Xeon).", "search by a learned potential (OrbMol-v2) plus a model of solvation, 8 runs (11 to 28 atoms): 40 to 3,116 s each on 16 vCPUs (AMD EPYC, Intel Xeon).", "relaxation of the lowest candidates by B3LYP-D4 in C-PCM water, in PySCF, 10 runs (3 to 17 atoms): 17 to 313 s each on 4 vCPUs (AMD EPYC, Intel Xeon).", "vibrations by B3LYP-D4 in C-PCM water, in PySCF, 3 runs (3 to 11 atoms): 7 to 252 s each on 4 vCPUs (AMD EPYC).", "vibrations by B3LYP-D4 in C-PCM water, in PySCF, 3 runs (12 to 17 atoms): 110 to 222 s each on 16 vCPUs (AMD EPYC, Intel Xeon).", "search by a learned potential (OrbMol-v2) plus a model of solvation, 2 runs (3 to 4 atoms): 10 to 60 s each on 4 vCPUs (AMD EPYC).", "def2-TZVPD single points in PySCF, in four functionals in SMD water, and in ωB97M-V also in C-PCM and a vacuum, 6 runs (3 to 17 atoms): 18 to 254 s each on 4 vCPUs (AMD EPYC)."]}